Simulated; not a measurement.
{"formula": "Am7O12", "space_group": "R-3", "property": "magnetic ground state among collinear orders", "method": {"name": "r²SCAN", "program": "dft", "known_error": "On compounds of Ce, Yb and the actinides in our tests, it told rightly whether a magnet has a net moment or is an antiferromagnet in 29 of 41, and gave moments to 30 of 43 that have no magnetic order."}, "notes": ["The moments are spins alone, and a site's is that within a sphere whose radius is about 0.4 of its atom's shortest bond.", "A label such as Am1 counts that element's sites, in the structure's order.", "The values with spin–orbit coupling rest on a further run, with no atom moved and the spins started along c. All the others leave it out.", "The polarisation is averaged over about 0.1 eV.", "Nearly all the compounds of Am from which the hull is built are copies of like elements' compounds, so a missing competing phase is likelier than usual.", "A partly filled 5f shell has several states in r²SCAN, and a calculation can end in one that is up to 0.1 eV per atom above the lowest, with another gap and another ranking of the magnetic orders. In our tests against measurement, r²SCAN bound trivalent americium too weakly, by about 0.8 eV for each Am atom, and tetravalent by 0.4. So it can make americium divalent where it really isn't.", "The moments on americium are the spins alone, without the orbital moment, which opposes the spin and is usually as large or larger. The real moments on americium, and their order, may be quite different, or they may vanish.", "The fillings of the 5f orbitals in these states weren't compared, so some of the difference between them may not be a coupling of the spins.", "r²SCAN can give a metal moments that are too large, or that the real one lacks, and can choose the wrong order."], "caution": "Some of these results are doubtful; see the notes after them.", "values": {"magnetic_order": "ferromagnetic", "kind_of_order_is_decided_in_this_method": true, "net_moment_μB_per_formula_unit": 39.0, "magnetisation_T": 1.6, "site_moments_μB": {"Am1": 4.77, "Am2": 5.14, "O1": -0.12, "O2": -0.11}, "spin_polarisation_at_fermi_level_percent": 100, "whole_band_gap_of_the_insulating_spin_eV": 4.4, "with_spin_orbit": {"sizes_of_spin_moments_μB": {"Am": {"from": 4.57, "to": 4.94}}, "net_spin_moment_μB_per_formula_unit": 37.84}, "without_it_on_the_same_k_points": {"sizes_of_spin_moments_μB": {"Am": {"from": 4.77, "to": 5.14}}, "net_spin_moment_μB_per_formula_unit": 39.0}, "list_of_orders": [{"order": "parallel spins", "energy_meV_per_magnetic_atom": 0}, {"order": "spins opposed in 1/4 of the Am2–Am2 pairs at 3.71 Å and none of the Am1–Am2 pairs at 3.71 Å", "energy_meV_per_magnetic_atom": 33}, {"order": "spins opposed in 1/3 of the Am2–Am2 pairs at 3.71 Å and 1/3 of the Am1–Am2 pairs at 3.71 Å", "energy_meV_per_magnetic_atom": 58}, {"order": "spins opposed in all of the Am2–Am2 pairs at 3.71 Å and half of the Am1–Am2 pairs at 3.71 Å", "energy_meV_per_magnetic_atom": 79}]}, "structure": {"cell": {"a": 10.171, "c": 9.513}, "sites": [["Am", "3a", 0, 0, 0], ["Am", "18f", 0.0472, 0.2562, 0.6544], ["O", "18f", 0.0326, 0.2234, 0.3993], ["O", "18f", 0.0416, 0.2119, 0.8933]], "relaxed_in": "r²SCAN", "starting_structure": "a guess, made by putting other elements into another crystal's structure, with its cell estimated from like compounds, by learned potentials and a fit to DFT's volumes"}, "ground_state": {"method": "r²SCAN", "program": "dft", "energy_above_hull_meV_per_atom": 0}, "notes_on_the_results": {"notes": ["By their coarse meshes of k-points, the list's energies can be several meV off.", "This is the lowest state found from ten collinear starts. The list's distances and energies, per Am, are from rougher runs with fewer k-points, on the structure relaxed from parallel spins. With the two compared states relaxed and with the full k-points, the best other state of short period (spins opposed in none of the Am2–Am2 pairs at 3.71 Å and all of Am1–Am2 at 3.71 Å) lies 60 meV per Am higher. An order that turns over less often, as with two layers up and two down, or unevenly, as with one spin in four, lies closer to parallel spins, at +31 meV per Am with the full k-points, but isn't counted as the best other state. At least one more order whose period is longer than the shortest in its direction lies closer too, and isn't counted either. The list leaves out further states, from +60 up.", "It is a half-metal, with its gap in the minority spin. r²SCAN puts the filled 5f levels of americium too high and the empty ones too low, which can close a gap, and then makes its magnetic order and spin polarisation unreliable. Such salts are usually insulators, so the real crystal may well have a gap.", "Spin–orbit coupling takes the ground state's density of states at the Fermi level from 0.39 to 0.55 per eV per atom. So large a change may come from a sharp peak, and is then unreliable."]}}